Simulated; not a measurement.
{"formula": "CaMg4Au2", "space_group": "P4_2/mnm", "property": "orbital make-up of the electronic states", "method": {"name": "r²SCAN, with Löwdin's projections of the states", "program": "our DFT code", "known_error": "In our tests on 61 crystals, our DFT code and VASP agreed within 0.05 eV on a centre and 1 point on a share nine times in ten, but another choice of orbitals often changes a share by 10 to 60% of itself, and typically moves a centre by 0.1 eV, or by 0.3 for an early metal's d and 0.7 for a metal's p."}, "notes": ["Our DFT code projects the states on free atoms' orbitals, made orthogonal by Löwdin's method, and our own script averages over energy, so counts and shares are approximate.", "A shell's centre is the mean energy of the middle 80% of its filled states, over all its element's atoms, and its marks are the means around their 10% and 90% points. Its count includes its share of the bonds, so a formally empty shell has one too.", "Energies are from the Fermi level, and states are counted down to −12 eV. A shell may have gaps between its marks, so its centre is a mean and needn't be a level. Weight in a distant band can pull a mark far out, and the centre too.", "Densities of states are of both spins, and are converged to about 5%, except beside narrow peaks and in dips. Those at the Fermi level are averaged over about 0.1 eV, so beside a steep edge they take in its tail.", "The empty d shell of Ca is projected on for the shares, and not for the counts.", "The d shell of Ca is wide enough to take in part of the neighbours' states, so its weight at the Fermi level can be too high.", "These states are calculated without spin–orbit coupling, which would split Au 5d."], "caution": "Some of these results are doubtful; see the notes after them.", "structure": {"cell": {"a": 8.31, "c": 4.445}, "sites": [["Ca", "2a", 0, 0, 0], ["Mg", "8i", 0.1627, 0.5882, 0], ["Au", "4f", 0.2777, 0.2777, 0]], "relaxed_in": "r²SCAN", "starting_structure": "a calculated one from the Alexandria database"}, "values": {"filled_shells": {"Au 5d": {"electrons_per_atom": 9.8, "centre_eV": -5.07, "lower_mark_eV": -5.5, "upper_mark_eV": -4.7}}, "states_at_the_fermi_level_per_eV_per_atom": 0.38, "mean_states_per_eV_per_atom_in_ranges_from_the_fermi_level": {"−1.5 to 0 eV": 0.36, "−0.3 to 0 eV": 0.34, "0 to 0.3 eV": 0.41, "0 to 1.5 eV": 0.43}, "shares_at_the_fermi_level_percent": {"Ca 3d": 18, "Au 5d": 3, "the rest": 79}, "states_at_the_fermi_level_per_eV_per_atom_of_its_element": {"Ca 3d": 0.49, "Au 5d": 0.036}}, "ground_state": {"method": "r²SCAN", "program": "our DFT code", "energy_above_hull_meV_per_atom": 19, "magnetic_order": "none"}, "notes_on_the_results": {"notes": ["Within 1.5 eV of the Fermi level the density of states, per eV and atom and averaged over about 0.1 eV, is highest (0.58) at +0.55 eV. Within 1.5 eV of the Fermi level it is lowest (0.28) at −1.15 eV.", "The rest of the states lies in shells that aren't named, such as most elements' outer s, or in no orbital, as between the atoms. At the Fermi level it is so large that the named shells are a poor description. Most metals' empty p shells aren't projected on, so their neighbours' counts and shares take in part of that weight."]}, "run_times": {"this_property": ["Our DFT code, r²SCAN single point with density of states, 2 runs (14 atoms, 200 k-points, 960-point k-mesh for the density of states): 25 to 27 s each on 16 vCPUs (AMD EPYC).", "Of these, the runs added for the analysis of the shells (methods run: r²SCAN) used 7.2 vCPU-minutes.", "Of these, the runs added for the analysis of the Fermi level (methods run: r²SCAN) used 6.7 vCPU-minutes.", "A calculation may also rest on runs that weren't added for it."]}}